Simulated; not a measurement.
{"formula": "Ag2SnAsS4", "space_group": "P1", "property": "optical response and colour of a metal", "method": {"name": "r²SCAN", "program": "dft", "known_error": "In our tests on 21 metals, its reflectance near 633 nm missed the measured one by 4 percentage points in the median, but by 19 to 28 in copper, TiN and AuAl₂, and in an earlier test by 38 in VN."}, "notes": ["The spectrum is that of independent particles, without local fields or spin–orbit coupling. The free electrons' damping isn't calculated, but taken as 0.1 eV. The transitions between bands are smeared by 0.1 eV, and their lifetimes, which would smooth peaks and dips, are left out.", "A reflectance is a flat surface's at normal incidence, and the colour is that of its mirror reflection in daylight. They and ε are means over polarisations. The film is free-standing and has that mean ε, and the sunlight is AM1.5G. The sphere is far smaller than the wavelength, and a value for a range is a mean over photon energy.", "r²SCAN puts the filled d bands of Ag too high, so any transitions from them begin too low, in a true metal by some tenths of an eV.", "The lowest plasmon is taken as the first energy at which ε₁ rises through zero with an ε₂ under 2, or under 5 if that zero is sharp. The strongest peak of energy loss can lie far higher. Over 8 eV ε₁ often grazes zero, so the plasmon can be many eV wide, and another zero could have counted. Its energy hasn't been tested against measurement."], "values": {"unscreened_plasma_energy_of_free_electrons_eV": 2.13, "least_unscreened_plasma_energy_over_polarisations_eV": 1.55, "polarisation_of_plasmon_and_onset": "in the direction in which the crystal conducts best", "lowest_plasmon_eV": 17.2, "interband_onset_eV": null, "reflectance_percent": {"450 nm": 38, "550 nm": 37, "633 nm": 33, "650 nm": 32}, "permittivity_at_633_nm": {"ε1": 12, "ε2": 5.2}, "interband_ε2": {"0.5 eV": 18, "0.75 eV": 11, "1 eV": 5.9, "1.25 eV": 4.5, "1.5 eV": 4.0, "2 eV": 5.6, "3 eV": 9.6, "5 eV": 8.6}, "colour_CIELAB": {"L*": 67, "a*": -1, "b*": -1, "C*": 2}, "sunlight_absorbed_by_an_opaque_piece_percent": 66, "daylight_through_a_10_nm_film_percent": 41, "width_of_hyperbolic_range_eV": 0.0, "absorption_of_a_small_sphere_in_water_um2_per_um3": {"400 to 700 nm": 9.2, "700 to 1350 nm": 5.3}, "mean_interband_ε2_from_800_to_2500_nm": 8.0}, "structure": {"cell": {"a": 4.034, "b": 6.531, "c": 6.734, "alpha": 82.49, "beta": 88.65, "gamma": 74.31}, "sites": [["Ag", "1a", 0, 0, 0], ["Ag", "1a", 0.2072, 0.5375, 0.7377], ["Sn", "1a", 0.6762, 0.5125, 0.2286], ["As", "1a", 0.5137, 0.0151, 0.5124], ["S", "1a", 0.2324, 0.3036, 0.0842], ["S", "1a", 0.6049, 0.8247, 0.8257], ["S", "1a", 0.7396, 0.286, 0.5791], ["S", "1a", 0.984, 0.7872, 0.3706]], "relaxed_in": "r²SCAN", "starting_structure": "a calculated one from the Alexandria database"}, "ground_state": {"method": "r²SCAN", "program": "dft", "energy_above_hull_meV_per_atom": 91, "magnetic_order": "none"}, "notes_on_the_results": {"notes": ["The free electrons' plasma energy is 2.13 eV (2.5 at 39° from b, 2.2 at 46° from c and 1.6 at 29° from a). The plasmon is given for light polarised in the direction in which the crystal conducts best. That polarisation's ε₁ first rises through zero at 0.94 eV, but with an ε₂ of 6.3 that is too damped to count as a plasmon. The lowest zero that is sharp, or has little loss, is the plasmon at 17.20 eV.", "Up to 8 eV, the mean ε₂ of the transitions between bands has local peaks of 18 at 0.5 eV and 11 at 3.7 eV. For light polarised in the direction in which the crystal conducts best, the ε₂ of the transitions between bands is already over 1 at 0.3 eV, the lowest energy that is looked at, so no onset is given. A clear window, in which it stays under 1 just above the plasmon, is looked for only where the plasmon lies under 5 eV.", "At 633 nm, depending on the polarisation, the reflectance runs from 30 to 36%, a contrast of 6 points.", "Between 0.5 and 5 eV, a small sphere of it in water absorbs with its most prominent peak at 0.94 eV, where its cross-section for each volume is 9.0 μm² per μm³ and ε is 0.16 + 6.4i for the polarisation that absorbs most. By 5 eV that cross-section has risen further, to 45. The sphere's plasmon needs ε₁ near −3.5 and a small ε₂.", "From 6.43 eV to 7.76 eV, ε₁ is negative for one polarisation and positive for another, and that is the widest of several such stretches. But to count as hyperbolic it has to be larger in size than ε₂ in both, and no such range is 0.05 eV wide. Within that stretch it comes nearest at 7.08 eV, where ε is −0.91 + 6.0i at 33° from c and 0.77 + 5.3i at 57° from a."]}, "run_times": {"this_property": ["r²SCAN single point with independent-particle optics (8 atoms, 396 k-points, 95 bands, k·p interpolation between the k-points): 50 s on 16 vCPUs (AMD EPYC)."]}}